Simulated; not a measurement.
{"formula": "Na2C6O4Br2·4H2O", "space_group": "P-1", "property": "refractive index and optical absorption", "method": {"name": "r²SCAN+rVV10 by independent particles, moved to HSE06's gap, without excitons, local fields, phonons or spin–orbit coupling", "program": "dft", "known_error": "In our tests on 54 crystals with direct gaps over 1.2 eV, it missed the refractive index measured below the gap by 3% on average, while Abbe numbers were about a quarter too high, and absorption near the edge was often only half the measured."}, "notes": ["Local fields would lower the index and the absorption most for light polarised perpendicular to its layers. In our tests on four layered semiconductors, that index less the one within the layers was 0.2 to 0.6 too high, so a large birefringence may be half the real one, and a small one many times too small or of the wrong sign.", "The onsets share the error of HSE06's gap. In our tests on 150 semiconductors to which it gave 1 to 4 eV, HSE06 missed the measured gap by 0.3 eV on average, and was up to about 1 eV too narrow in ionic ones.", "Coordinates of k are in the reciprocal axes of the conventional cell.", "The remaining notes are on the crystal's structure and ground state.", "The gap in r²SCAN+rVV10 is typically 20 to 30% too narrow, by our tests."], "caution": "Some of these results are doubtful; see the notes after them.", "structure": {"cell": {"a": 7.809, "b": 8.636, "c": 9.81, "alpha": 108.17, "beta": 111.77, "gamma": 93.84}, "sites": [["Na", "2i", 0.1468, 0.1491, 0.0014], ["Na", "2i", 0.3005, 0.0356, 0.6904], ["H", "2i", 0.0422, 0.8561, 0.3189], ["H", "2i", 0.0729, 0.0393, 0.342], ["H", "2i", 0.1769, 0.81, 0.905], ["H", "2i", 0.243, 0.8773, 0.0896], ["H", "2i", 0.3545, 0.8911, 0.3513], ["H", "2i", 0.3577, 0.0578, 0.3207], ["H", "2i", 0.4766, 0.289, 0.9861], ["H", "2i", 0.466, 0.8295, 0.9275], ["C", "2i", 0.2564, 0.518, 0.3601], ["C", "2i", 0.2488, 0.6587, 0.4747], ["C", "2i", 0.2667, 0.3627, 0.3753], ["C", "2i", 0.258, 0.3434, 0.524], ["C", "2i", 0.2539, 0.4859, 0.6399], ["C", "2i", 0.2557, 0.6434, 0.6292], ["O", "2i", 0.0193, 0.0649, 0.7242], ["O", "2i", 0.1446, 0.8729, 0.9897], ["O", "2i", 0.2378, 0.7984, 0.4634], ["O", "2i", 0.2789, 0.2364, 0.2771], ["O", "2i", 0.2537, 0.2012, 0.5295], ["O", "2i", 0.2594, 0.7746, 0.7331], ["O", "2i", 0.3945, 0.9497, 0.2946], ["O", "2i", 0.4365, 0.1768, 0.9782], ["Br", "2i", 0.2467, 0.5386, 0.1706], ["Br", "2i", 0.2425, 0.46, 0.8218]], "relaxed_in": "r²SCAN+rVV10", "starting_structure": "a measured one from the Crystallography Open Database"}, "values": {"refractive_index_at_long_wavelengths": 1.82, "electronic_permittivity": 3.3, "refractive_index_at_589_nm": 1.93, "refractive_index_at_589_nm_by_polarisation": {"nearly perpendicular to the bc plane": 1.6, "at 5° from c": 1.88, "at 24° from b": 2.25}, "birefringence_at_long_wavelengths": 0.496, "birefringence_at_589_nm": 0.645, "abbe_number": null, "onset_of_direct_absorption_at_1_per_μm_eV": 2.38, "onset_above_band_gap_eV": 0.03, "onset_of_direct_absorption_at_10_per_μm_eV": 3.28, "direct_absorption_at_589_nm_per_μm": 0, "efficiency_of_an_ideal_solar_cell_0.5_μm_thick_by_direct_absorption_percent": 9.3}, "ground_state": {"method": "r²SCAN+rVV10", "program": "dft", "energy_above_hull_meV_per_atom": 187, "magnetic_order": "none"}, "notes_on_the_results": {"notes": ["Every transition is moved up by 0.76 eV, which makes the least direct gap 2.36 eV, as in HSE06. That is also its band gap, to within 0.02 eV.", "The transition across r²SCAN+rVV10's least direct gap, at a point near k = (−0.46, 0.47, 0.21), is weak: its Kane energy 2|p|²/m is 0.03 eV, as a mean over polarisations. No transition at that point up to 3.0 eV higher has a mean Kane energy of 1 eV.", "Some polarisation reaches 1 per μm at 2.36 eV, but from 2.78 to 3.23 eV none does, and only at 4.68 eV do they all. The first polarisation lies at 20° from a and the last at 20° from a, 40° apart. In between, the strongest absorption falls back to 0.00 per μm, at 2.97 eV.", "Up to 9 eV, the mean ε₂, smoothed, has peaks of 0.35 at 2.5 eV, 4.8 at 3.5 eV, 6.1 at 6.0 eV and 1.3 at 7.7 eV.", "The mean index rises by 0.0814 from 656 to 486 nm, for an Abbe number of 11.4, which doesn't count, since the crystal absorbs at or near those wavelengths.", "Sunlight (AM1.5G) offers 8.3 mA/cm² above the band gap of 2.34 eV, of which a film 500 nm thick on a mirror, with no reflection at its front, absorbs 5.0. With only the radiative loss of a perfect absorber with that gap, a film's efficiency would be 9.3%.", "A weaker band lies below the main absorption, and the onset at 1 per μm may be either's.", "The remaining notes are on the crystal's structure and ground state.", "Its volume ends 6% smaller than in the measured structure from which it began. The calculation leaves out thermal and zero-point expansion."]}, "run_times": {"this_property": ["HSE06 single point with band energies (52 atoms, 3×3×3 k-mesh, bands at 9 k-points): 47 s on 32 vCPUs (AMD EPYC).", "r²SCAN+rVV10 single point with independent-particle optics, 2 runs (52 atoms, 36 k-points): 31 s (1 k-point for the optics, 69 empty bands) and 15 min (133 empty bands) on 16 vCPUs (AMD EPYC).", "Together these used 4.5 vCPU-hours."]}}